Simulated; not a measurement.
{"formula": "Bi4Mg(P2O7)4", "space_group": "P1", "property": "electric field gradients and quadrupole couplings", "method": {"name": "r²SCAN", "program": "dft", "known_error": "In our tests on 74 crystals, none a known magnet or with a U, 83 quadrupole couplings lay typically 10% from the measured ones, but small ones can be far off, and in four salts with nearly degenerate d orbitals Fe's Mössbauer splittings were mostly 1.6 to 3 times too large."}, "notes": ["The gradients are for atoms at rest. Vzz is the tensor's principal value of largest size. A coupling is the size of eQVzz/h, for the isotope's tabulated quadrupole moment Q (Stone, IAEA, INDC(NDS)-0833, 2021, and for Bi arXiv:2503.19488). A site's number counts its element's sites in the structure's order. The gradients are calculated with harder PAW data than usual, which can change the gradients at elements other than Bi by about a tenth.", "Spin–orbit coupling is left out, which can move the gradients at and beside Bi. In our tests it moved some heavy elements' by next to nothing, and Bi's in Bi₂Se₃ by over half.", "The gradients are those of the magnetic state, whose order, uneven filling of the orbitals or slight distortion can give a site a gradient or an asymmetry that the structure's symmetry forbids. Where it makes a site's atoms differ, the largest is given. An NQR line leaves out the hyperfine field of that order, which would split it.", "The remaining notes are on the crystal's structure and ground state.", "Without a U, r²SCAN can turn an insulating oxide or halide with moments into a metal.", "r²SCAN can give a metal moments that are too large, or that the real one lacks, and can choose the wrong order."], "caution": "Some of these results are doubtful; see the notes after them.", "values": {"sites": {"Bi1": {"Vzz_1e21_V_per_m2": 4.8, "asymmetry": 0.79, "Vzz_axis": "at 87° to its shortest bond (to O)", "isotope": "209Bi", "quadrupole_coupling_size_MHz": 49.0, "highest_NQR_line_MHz": 7.74}, "Bi2": {"Vzz_1e21_V_per_m2": 12.6, "asymmetry": 0.98, "isotope": "209Bi", "quadrupole_coupling_size_MHz": 129, "highest_NQR_line_MHz": 19.7}, "Bi3": {"Vzz_1e21_V_per_m2": -11.4, "asymmetry": 0.39, "Vzz_axis": "at 18° to its shortest bond (to O)", "isotope": "209Bi", "quadrupole_coupling_size_MHz": 117, "highest_NQR_line_MHz": 19.2}, "Bi4": {"Vzz_1e21_V_per_m2": -18.9, "asymmetry": 0.36, "Vzz_axis": "at 27° to its shortest bond (to O)", "isotope": "209Bi", "quadrupole_coupling_size_MHz": 193, "highest_NQR_line_MHz": 31.8}, "Mg": {"Vzz_1e21_V_per_m2": 2.79, "asymmetry": 0.21, "isotope": "25Mg", "quadrupole_coupling_size_MHz": 13.4, "highest_NQR_line_MHz": 3.99}, "P1": {"Vzz_1e21_V_per_m2": 9.0, "asymmetry": 0.06}, "P2": {"Vzz_1e21_V_per_m2": 5.65, "asymmetry": 0.41}, "P3": {"Vzz_1e21_V_per_m2": 5.64, "asymmetry": 0.31}, "P4": {"Vzz_1e21_V_per_m2": -3.97, "asymmetry": 0.7}, "P5": {"Vzz_1e21_V_per_m2": 4.29, "asymmetry": 0.4}, "P6": {"Vzz_1e21_V_per_m2": 7.21, "asymmetry": 0.22}, "P7": {"Vzz_1e21_V_per_m2": 3.11, "asymmetry": 0.54}, "P8": {"Vzz_1e21_V_per_m2": 6.28, "asymmetry": 0.1}, "O1": {"Vzz_1e21_V_per_m2": 13.9, "asymmetry": 0.38, "isotope": "17O", "quadrupole_coupling_size_MHz": 8.63, "highest_NQR_line_MHz": 2.52}, "O2": {"Vzz_1e21_V_per_m2": 11.9, "asymmetry": 0.45, "isotope": "17O", "quadrupole_coupling_size_MHz": 7.37, "highest_NQR_line_MHz": 2.13}, "O3": {"Vzz_1e21_V_per_m2": 7.79, "asymmetry": 0.26, "isotope": "17O", "quadrupole_coupling_size_MHz": 4.82, "highest_NQR_line_MHz": 1.43}, "O4": {"Vzz_1e21_V_per_m2": 7.34, "asymmetry": 0.46, "isotope": "17O", "quadrupole_coupling_size_MHz": 4.54, "highest_NQR_line_MHz": 1.31}, "O5": {"Vzz_1e21_V_per_m2": 12.2, "asymmetry": 0.64, "isotope": "17O", "quadrupole_coupling_size_MHz": 7.52, "highest_NQR_line_MHz": 2.11}, "O6": {"Vzz_1e21_V_per_m2": 8.75, "asymmetry": 0.47, "isotope": "17O", "quadrupole_coupling_size_MHz": 5.42, "highest_NQR_line_MHz": 1.56}, "O7": {"Vzz_1e21_V_per_m2": 9.94, "asymmetry": 0.83, "isotope": "17O", "quadrupole_coupling_size_MHz": 6.15, "highest_NQR_line_MHz": 1.67}, "O8": {"Vzz_1e21_V_per_m2": -7.86, "asymmetry": 0.77, "isotope": "17O", "quadrupole_coupling_size_MHz": 4.87, "highest_NQR_line_MHz": 1.34}, "O9": {"Vzz_1e21_V_per_m2": 11.0, "asymmetry": 0.28, "isotope": "17O", "quadrupole_coupling_size_MHz": 6.78, "highest_NQR_line_MHz": 2.01}, "O10": {"Vzz_1e21_V_per_m2": 10.3, "asymmetry": 0.16, "isotope": "17O", "quadrupole_coupling_size_MHz": 6.38, "highest_NQR_line_MHz": 1.9}, "O11": {"Vzz_1e21_V_per_m2": 8.25, "asymmetry": 0.84, "isotope": "17O", "quadrupole_coupling_size_MHz": 5.11, "highest_NQR_line_MHz": 1.39}, "O12": {"Vzz_1e21_V_per_m2": 11.1, "asymmetry": 0.62, "isotope": "17O", "quadrupole_coupling_size_MHz": 6.89, "highest_NQR_line_MHz": 1.94}, "O13": {"Vzz_1e21_V_per_m2": 10.2, "asymmetry": 0.22, "isotope": "17O", "quadrupole_coupling_size_MHz": 6.34, "highest_NQR_line_MHz": 1.88}, "O14": {"Vzz_1e21_V_per_m2": 8.77, "asymmetry": 0.37, "isotope": "17O", "quadrupole_coupling_size_MHz": 5.43, "highest_NQR_line_MHz": 1.59}, "O15": {"Vzz_1e21_V_per_m2": 13.7, "asymmetry": 0.33, "isotope": "17O", "quadrupole_coupling_size_MHz": 8.49, "highest_NQR_line_MHz": 2.5}, "O16": {"Vzz_1e21_V_per_m2": 15.0, "asymmetry": 0.16, "isotope": "17O", "quadrupole_coupling_size_MHz": 9.27, "highest_NQR_line_MHz": 2.77}, "O17": {"Vzz_1e21_V_per_m2": 8.55, "asymmetry": 0.31, "isotope": "17O", "quadrupole_coupling_size_MHz": 5.29, "highest_NQR_line_MHz": 1.56}, "O18": {"Vzz_1e21_V_per_m2": 7.56, "asymmetry": 0.46, "isotope": "17O", "quadrupole_coupling_size_MHz": 4.68, "highest_NQR_line_MHz": 1.35}, "O19": {"Vzz_1e21_V_per_m2": 8.99, "asymmetry": 0.58, "isotope": "17O", "quadrupole_coupling_size_MHz": 5.56, "highest_NQR_line_MHz": 1.58}, "O20": {"Vzz_1e21_V_per_m2": 11.3, "asymmetry": 0.53, "isotope": "17O", "quadrupole_coupling_size_MHz": 6.99, "highest_NQR_line_MHz": 2.0}, "O21": {"Vzz_1e21_V_per_m2": 7.83, "asymmetry": 0.23, "isotope": "17O", "quadrupole_coupling_size_MHz": 4.85, "highest_NQR_line_MHz": 1.44}, "O22": {"Vzz_1e21_V_per_m2": 8.64, "asymmetry": 0.39, "isotope": "17O", "quadrupole_coupling_size_MHz": 5.35, "highest_NQR_line_MHz": 1.56}, "O23": {"Vzz_1e21_V_per_m2": 10.1, "asymmetry": 0.69, "isotope": "17O", "quadrupole_coupling_size_MHz": 6.28, "highest_NQR_line_MHz": 1.75}, "O24": {"Vzz_1e21_V_per_m2": 8.88, "asymmetry": 0.47, "isotope": "17O", "quadrupole_coupling_size_MHz": 5.5, "highest_NQR_line_MHz": 1.59}, "O25": {"Vzz_1e21_V_per_m2": 9.71, "asymmetry": 0.39, "isotope": "17O", "quadrupole_coupling_size_MHz": 6.01, "highest_NQR_line_MHz": 1.75}, "O26": {"Vzz_1e21_V_per_m2": 8.05, "asymmetry": 0.77, "isotope": "17O", "quadrupole_coupling_size_MHz": 4.98, "highest_NQR_line_MHz": 1.37}, "O27": {"Vzz_1e21_V_per_m2": 10.9, "asymmetry": 0.76, "isotope": "17O", "quadrupole_coupling_size_MHz": 6.77, "highest_NQR_line_MHz": 1.86}, "O28": {"Vzz_1e21_V_per_m2": 11.5, "asymmetry": 0.26, "isotope": "17O", "quadrupole_coupling_size_MHz": 7.1, "highest_NQR_line_MHz": 2.1}}}, "structure": {"cell": {"a": 5.155, "b": 8.84, "c": 13.667, "alpha": 75.62, "beta": 88.94, "gamma": 90.65}, "sites": [["Bi", "1a", 0, 0, 0], ["Bi", "1a", 0.037, 0.5827, 0.5247], ["Bi", "1a", 0.5369, 0.1216, 0.4747], ["Bi", "1a", 0.5469, 0.54, 0.9545], ["Mg", "1a", 0.5528, 0.4489, 0.2242], ["P", "1a", 0.0916, 0.3267, 0.3243], ["P", "1a", 0.0339, 0.9099, 0.6192], ["P", "1a", 0.0225, 0.3273, 0.1052], ["P", "1a", 0.0358, 0.7493, 0.8379], ["P", "1a", 0.482, 0.8033, 0.1472], ["P", "1a", 0.5182, 0.7917, 0.3765], ["P", "1a", 0.5133, 0.2063, 0.8597], ["P", "1a", 0.5004, 0.3699, 0.6415], ["O", "1a", 0.0338, 0.8876, 0.7398], ["O", "1a", 0.095, 0.173, 0.0812], ["O", "1a", 0.1358, 0.167, 0.392], ["O", "1a", 0.2864, 0.4509, 0.3341], ["O", "1a", 0.1784, 0.3185, 0.2077], ["O", "1a", 0.133, 0.4692, 0.0295], ["O", "1a", 0.1934, 0.839, 0.1302], ["O", "1a", 0.2296, 0.7847, 0.403], ["O", "1a", 0.3144, 0.9423, 0.5824], ["O", "1a", 0.3214, 0.7149, 0.8567], ["O", "1a", 0.3335, 0.5069, 0.6508], ["O", "1a", 0.3555, 0.0575, 0.9078], ["O", "1a", 0.4201, 0.3512, 0.8885], ["O", "1a", 0.3936, 0.2983, 0.5603], ["O", "1a", 0.4734, 0.2297, 0.7431], ["O", "1a", 0.544, 0.7718, 0.2623], ["O", "1a", 0.5534, 0.6511, 0.1214], ["O", "1a", 0.6405, 0.9473, 0.3762], ["O", "1a", 0.6527, 0.65, 0.4401], ["O", "1a", 0.642, 0.9457, 0.09], ["O", "1a", 0.8106, 0.3722, 0.3247], ["O", "1a", 0.7349, 0.3439, 0.1255], ["O", "1a", 0.8014, 0.1769, 0.8832], ["O", "1a", 0.7893, 0.4076, 0.6331], ["O", "1a", 0.8545, 1.0448, 0.5855], ["O", "1a", 0.8653, 0.6143, 0.8281], ["O", "1a", 0.9062, 0.8133, 0.9233], ["O", "1a", 0.9304, 0.7567, 0.6011]], "relaxed_in": "r²SCAN", "starting_structure": "a calculated one from the Materials Project"}, "ground_state": {"method": "r²SCAN", "program": "dft", "energy_above_hull_meV_per_atom": 102, "magnetic_order": "ferromagnetic", "kind_of_order_is_decided_in_this_method": false}, "notes_on_the_results": {"notes": ["By Löwdin's projections, Bi2's p orbital along the axis of Vzz holds 0.45 electrons, and the two across it 0.48 each on average; Bi3's p orbital along the axis of Vzz holds 0.49 electrons, and the two across it 0.45 each on average; Bi4's p orbital along the axis of Vzz holds 0.50 electrons, and the two across it 0.45 each on average. These counts move charge from anions to cations, so they compare only between sites with like neighbours, and to about 0.03 electron. In our tests an imbalance of under 0.2 electron followed the gradient poorly.", "At Mg, P1, P2, P3, P4, P5, P6, P7, P8, O1, O2, O3, O4, O5, O6, O7, O8, O9, O10, O11, O12, O13, O14, O15, O16, O17, O18, O19, O20, O21, O22, O23, O24, O25, O26, O27 and O28, a coarser mesh of k-points may change the gradient by up to a quarter, or by 0.04 × 10²¹ V/m² where it is small.", "Where the asymmetry is near 1, Vzz's sign and axis say little.", "The remaining notes are on the crystal's structure and ground state.", "The crystal's relaxation moved far from the starting structure.", "Started from a learned potential's guess instead, DFT relaxes the crystal into another form, with space group P1 and 14.83 Å³ per atom, which is 3 meV per atom lower.", "Another structure of this formula, one from the Materials Project in space group P1 too but with its atoms arranged differently, lies 32 meV per atom below the crystal.", "The magnetic order is undecided, since no order with opposed spins was tried.", "The ground state's Fermi level lies about 0.4 eV below a gap of about 4.4 eV, with 2 holes between them for every 41 atoms. A functional without exact exchange, or a high symmetry, can spread out a carrier that the real crystal traps.", "By the formula's charges, its Bi has a partly filled s shell, so in the real crystal those ions may split into two valences, and have no moments. In our tests the lowest forms of BaBiO₃, SrBiO₃ and BiO₂ had two Bi sites and no moments."]}, "run_times": {"this_property": ["r²SCAN single point with electric field gradients (41 atoms, 180 k-points, spin-polarised, 800 eV cutoff): 12 min on 32 vCPUs (Intel Xeon).", "r²SCAN single point with electric field gradients (41 atoms, 96 k-points, spin-polarised, 800 eV cutoff): 13 min on 16 vCPUs (Intel Xeon).", "r²SCAN single point (41 atoms, 150 k-points, spin-polarised): 6.9 min on 16 vCPUs (Intel Xeon).", "Together these used 12 vCPU-hours."]}}